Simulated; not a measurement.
{"formula": "LuPS4", "space_group": "P-1", "property": "band gap", "method": {"name": "HSE06, without phonons or spin–orbit coupling, but for the values that name the coupling", "program": "dft", "known_error": "In our tests on 150 semiconductors to which it gave 1 to 4 eV, HSE06 missed the measured gap by 0.3 eV on average, and was up to about 1 eV too narrow in ionic ones."}, "notes": ["HSE06's band edges were sought on its k-mesh, at points where the ground state's bands lie at or near their edges, and where its own levels pointed to a narrower gap. So a place that symmetry doesn't fix is usually taken from those bands, and is only rough.", "Coordinates of k are in the reciprocal axes of the conventional cell."], "values": {"band_gap_eV": 3.04, "gap_type": "indirect", "valence_top_at": "near k = (−0.37, 0.07, 0.16)", "conduction_bottom_at": "near k = (0.08, 0.02, 0.26)", "least_direct_gap_eV": 3.19, "least_direct_gap_at": "near k = (0.11, 0.01, 0.39)", "band_gap_with_spin_orbit_eV": 3.03}, "structure": {"cell": {"a": 6.314, "b": 6.496, "c": 6.778, "alpha": 86.25, "beta": 87.92, "gamma": 82.99}, "sites": [["Lu", "2i", 0.2069, 0.2049, 0.0643], ["P", "2i", 0.306, 0.7613, 0.8012], ["S", "2i", 0.0902, 0.0207, 0.7409], ["S", "2i", 0.1173, 0.5286, 0.7718], ["S", "2i", 0.3893, 0.7748, 0.0915], ["S", "2i", 0.4323, 0.2596, 0.3752]], "relaxed_in": "r²SCAN+rVV10", "starting_structure": "a calculated one from the Alexandria database"}, "ground_state": {"method": "r²SCAN+rVV10", "program": "dft", "energy_above_hull_meV_per_atom": 0, "band_gap_eV": 2.34, "magnetic_order": "none"}, "notes_on_the_results": {"notes": ["The gap with spin–orbit coupling is HSE06's, less the 0.01 eV that the coupling takes from the gap in r²SCAN on this structure."]}, "run_times": {"this_property": ["HSE06 single point with band energies (12 atoms, 48 k-points, bands at 7 k-points): 23 s on 16 vCPUs (Intel Xeon).", "r²SCAN single point (12 atoms, 36 k-points): 11 s on 4 vCPUs (Intel Xeon).", "r²SCAN single point (12 atoms, 144 k-points): 13 s on 16 vCPUs (Intel Xeon).", "r²SCAN single point with band energies (12 atoms, 36 k-points, bands at 147 k-points): 10 s on 16 vCPUs (Intel Xeon).", "r²SCAN single point with band energies, 3 runs (12 atoms, 36 k-points): from 16 s to 19 s (both of those: bands at 45 k-points) on 4 vCPUs (Intel Xeon), summing to 51 s.", "r²SCAN+SOC single point with band energies (12 atoms, 36 k-points, with a search for the band edges over many further k-points): 17 s on 16 vCPUs (Intel Xeon).", "Together these used 21 vCPU-minutes.", "Of these, the runs added for a study of the band edges with spin–orbit coupling (methods run: r²SCAN, r²SCAN+SOC) used 15 vCPU-minutes.", "A calculation may also rest on runs that weren't added for it."]}}